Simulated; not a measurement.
{"compound": "Zn4(dmae)4(Me)4", "formula": "C20H52N4O4Zn4", "g_per_mol": 674.2, "ligands_with_charges_guessed_from_their_bond_lengths": {"dmae": "CN(C)CC[O-], bound by 1 N and 1 O to 2 metal atoms", "Me": "[CH3-], bound by 1 C"}, "crystal": "The start is a measured structure (at 150 K, Andrew L. Johnson et al., 2008, doi:10.1021/ic801591d; COD 4306769). As it's used here, it's in P4_2/n and is made of molecules, with 2 C20H52N4O4Zn4 in a primitive cell.", "method": "Plane-wave PAW DFT in VASP 6.6.1, at 520 eV, without spin–orbit coupling. rev-vdW-DF2 relaxed the crystal, with its cell and in its starting symmetry unless a mode at Γ proved clearly unstable, and the free molecule. r²SCAN-D4, r²SCAN+rVV10 and, in all but the dearest crystals, PBE0-D4 are single points on those structures. The compound is taken to stay this crystal and to evaporate whole: melting, other crystal forms, the loss of a ligand and decomposition weren't calculated, so a value doesn't show that it can be sublimed. Each molecule is in a cube that keeps it over 9 Å from its images, with a dipole correction. The crystal's k-mesh is 2×2×2 for its energies, in a primitive cell of 8.4×13.3×13.3 Å, and repeats over at least 10.5 Å for its relaxation. PBE0's exact exchange is cut off at 7 Å in both phases. No other size of molecule was tried in the vapour. Every method shares rev-vdW-DF2's harmonic vibrations. The crystal has no thermal expansion or disorder, which overstates the entropy of sublimation and the pressure. The gas is ideal, with one conformer and any mirror image. Above its melting point the real pressure is the liquid's, which is lower. The vibrations come from finite differences, of 0.007 Å in the gas and 0.015 Å in the crystal, in a cell of 336 atoms at one k-point, with Phonopy and no dipole–dipole correction. Imaginary modes count as real, and none as under 8 cm⁻¹. By our own approximation, each group that can turn has a weak further spring, so that its entropy tends to a free rotor's and doesn't grow without limit.", "known_errors": ["In a check against measurements, rev-vdW-DF2 met our marks for enthalpies and temperatures, but missed our mark for changes between like compounds. They're mostly halides, carbonyls, cyclopentadienyls and β-diketonates, with no amide or alkoxide. Some vibrations, single points and gases' shapes were redone after its first scores.", "On 69 measured crystals the enthalpy's mean error was 13% in rev-vdW-DF2, 13% in r²SCAN-D4, 19% in r²SCAN+rVV10 and 11% in PBE0-D4, with biases of +8%, +3%, +17% and +3%. Part of that is the measurements', as two of one compound differ by 13% on average, in the 39 that have several. In rev-vdW-DF2 the change between 92 like pairs was off by 14 kJ/mol (81% of its mean size), with the right sign in 40 of the 53 changes of 10 kJ/mol or more.", "On 29, the kelvins at which a measured pressure is reached were off by 8%, 12%, 8% and 12%, in that order of methods, and the pressures by a mean 1.0, 1.6, 1.0 and 1.7 powers of ten. For the 16 metal-organics, hypothetical packings included, log10 of the calculated pressure over the measured one averaged +1.2, +1.9, +0.1 and +2.4, and 9 M(acac)3's entropies of sublimation were 12 to 20% too high, which r²SCAN+rVV10's high enthalpies offset.", "Hypothetical packings were off by 24% in 25 enthalpies and 15% in 6 temperatures, in rev-vdW-DF2. The worst temperature, ZrBr4's, was off by -44%.", "A second DFT program, our DFT code, repeated 44 early crystals' static energies on the same structures. It differed by a mean 1.5% in r²SCAN+rVV10, but was always lower in rev-vdW-DF2: by 4 to 7% for compounds with carbon, and by up to 18% for halides.", "In small crystals, 680 eV (six tested) or finer grids (five) moved the static energies by 0.6% at most. Another 3 Å on the least vacuum and the mesh's least repeat (eleven) moved them by up to 0.3%, or 2% in SbI3. A larger cell for the vibrations moved six crystals' entropies by up to 1.6%, and their lowest optical modes by up to 7%, but in 39 whose first cell had forces of over 0.04 eV/Å it moved the entropy by up to 6%, and in 17 of those a low mode by 10 to 58%. ", "For a random 30 early molecules of over 35 atoms, a longer search of the gas's shapes, from another seed, gained at most 0.6 kJ/mol (0.3% of the static energy). "], "spin": {"net_unpaired_electrons": "0", "about": "No other spin of the crystal's own molecule was calculated. The monomer's spin was chosen separately."}, "sublimation": [{"change": "Zn4(dmae)4(Me)4, crystal → Zn4(dmae)4(Me)4, gas", "static_energy_kJ_per_mol": {"rev-vdW-DF2": 155.3, "r²SCAN-D4": 139.5, "r²SCAN+rVV10": 160.6, "PBE0-D4": 132.4, "range": "28.2 kJ/mol, 19% of their mean size"}, "enthalpy_at_298_K_kJ_per_mol": {"rev-vdW-DF2": 152.7, "r²SCAN-D4": 137.0, "r²SCAN+rVV10": 158.0, "PBE0-D4": 129.9, "range": "28.1 kJ/mol, 19% of their mean size"}, "entropy_at_298_K_and_1_bar_J_per_mol_K": 238, "zero_point_change_kJ_per_mol": -1.0}, {"change": "1/4 Zn4(dmae)4(Me)4, crystal → ZnC5H13NO (the monomer), gas", "static_energy_kJ_per_mol": {"rev-vdW-DF2": 125.3, "r²SCAN-D4": 136.8, "r²SCAN+rVV10": 145.2, "PBE0-D4": 131.9, "range": "19.9 kJ/mol, 15% of their mean size"}, "enthalpy_at_298_K_kJ_per_mol": {"rev-vdW-DF2": 120.8, "r²SCAN-D4": 132.2, "r²SCAN+rVV10": 140.7, "PBE0-D4": 127.4, "range": "19.9 kJ/mol, 15% of their mean size"}, "entropy_at_298_K_and_1_bar_J_per_mol_K": 206, "zero_point_change_kJ_per_mol": -2.7}], "vapour_pressure_over_the_crystal": {"°C": [25, 150, 200, 250], "log10_Pa": {"rev-vdW-DF2": [-5.4, 0.8, 2.4, 3.6], "r²SCAN-D4": [-6.5, 0.5, 2.2, 3.6], "r²SCAN+rVV10": [-8.9, -1.5, 0.3, 1.9], "PBE0-D4": [-5.3, 1.4, 3.0, 4.3], "range": [3.6, 2.9, 2.7, 2.4]}, "K_at_which_it_is_133_Pa_(1_Torr)": {"rev-vdW-DF2": 465, "r²SCAN-D4": 469, "r²SCAN+rVV10": 533, "PBE0-D4": 445, "range": "88 K, 18% of their mean size"}, "share_of_the_molecules_there": {"Zn4(dmae)4(Me)4": {"rev-vdW-DF2": 0.012, "r²SCAN-D4": 0.93, "r²SCAN+rVV10": 0.48, "PBE0-D4": 0.96}, "ZnC5H13NO (the monomer)": {"rev-vdW-DF2": 0.99, "r²SCAN-D4": 0.07, "r²SCAN+rVV10": 0.52, "PBE0-D4": 0.042}}}, "parts_of_the_first_static_energy_kJ_per_mol": {"parting_the_rigid_molecules_in_rev-vdW-DF2": 162.7, "their_relaxing_in_the_gas_in_rev-vdW-DF2": -7.4, "the_D4_term_of_r²SCAN-D4": 95.3, "the_D4_term_of_PBE0-D4": 141.6}, "in_rev-vdW-DF2": {"mean_bonds_Å": {"measured": {"Zn–O": 1.975, "Zn–C": 1.978, "Zn–N": 2.209}, "relaxed_crystal": {"Zn–O": 1.996, "Zn–C": 1.975, "Zn–N": 2.245}, "gas": {"Zn–O": 2.004, "Zn–C": 1.968, "Zn–N": 2.25}}, "crystal": {"density_g_per_cm3": 1.492, "short_contacts_between_molecules_Å": {"H···H": 2.15, "C···H": 3.07, "C···C": 3.88}, "lowest_optical_modes_at_Γ_cm-1": "22 22 28 31 35 36 36 36 40 40 41 43", "space_group": "P4_2/n", "hall_symbol": "P 4n -1n", "cell_Å_and_degrees": [13.343, 13.343, 8.429, 90.0, 90.0, 90.0], "fractional_sites": "Zn 0.8447 0.9481 0.6098; O 0.9093 0.8877 0.4198; N 0.7106 0.9536 0.4493; C 0.8427 0.8695 0.2924; C 0.6453 0.8672 0.4801; C 0.6544 0.0473 0.4658; C 0.7589 0.9472 0.2918; C 0.8190 0.9000 0.8276; H 0.8106 0.7926 0.3005; H 0.8821 0.8739 0.1769; H 0.6145 0.8728 0.6009; H 0.6879 0.7969 0.4720; H 0.5823 0.8639 0.3941; H 0.7052 0.1114 0.4498; H 0.6212 0.0511 0.5855; H 0.5926 0.0525 0.3777; H 0.7030 0.9299 0.1979; H 0.7918 0.0212 0.2663; H 0.8875 0.9034 0.9010; H 0.7914 0.8221 0.8295; H 0.7621 0.9471 0.8869"}, "gas": {"Zn4(dmae)4(Me)4": {"search": "The learned potential OrbMol-v2 relaxed 24 shaken starts, with any groups turned, and no other isomer tried. DFT relaxed the shape that it has in the crystal's start, and the potential's lowest. They ended within 0.3 kJ/mol.", "ligand_atoms_at_bonding_distance": "Zn has 1 C and 1 N and 2 O (×4)", "dipole_D": 0.03, "symmetry_within_0.3_Å": {"symmetry_number": 2}, "lowest_modes_cm-1": "19 24 35 35 39 52 58 65 72 72 74 79", "structure_Å": "Zn 2.026 -0.906 -0.417; Zn -0.416 1.228 -1.848; Zn -1.263 -1.781 0.577; Zn -0.347 1.458 1.688; O 0.709 -0.437 -1.845; O 0.708 -1.673 0.892; O 0.282 1.999 -0.142; O -1.699 0.112 1.095; N 2.210 -2.775 -1.655; N 1.175 2.559 -2.720; N -1.226 -2.575 2.681; N -2.159 2.792 1.694; C 0.523 -1.413 -2.851; C 1.351 2.915 -0.276; C 1.148 -2.092 2.168; C -3.022 0.590 0.958; C 3.320 -2.621 -2.601; C 2.399 -3.967 -0.824; C 0.581 3.850 -3.083; C 1.829 1.945 -3.879; C -1.160 -4.040 2.644; C -2.386 -2.128 3.456; C -2.741 2.812 3.040; C -1.841 4.150 1.247; C 0.898 -2.799 -2.330; C 2.107 2.671 -1.581; C 0.020 -1.971 3.191; C -3.024 2.099 0.720; C 3.727 -0.136 0.205; C -2.150 1.268 -2.779; C -2.413 -2.770 -0.677; C 0.836 1.638 3.251; H 1.126 -1.169 -3.755; H -0.534 -1.447 -3.180; H 0.980 3.965 -0.239; H 2.071 2.809 0.560; H 1.521 -3.141 2.134; H 1.995 -1.471 2.520; H -3.627 0.345 1.861; H -3.531 0.109 0.100; H 4.265 -2.547 -2.045; H 3.193 -1.699 -3.185; H 3.379 -3.480 -3.301; H 1.576 -4.030 -0.099; H 3.350 -3.886 -0.276; H 2.419 -4.894 -1.434; H -0.148 3.700 -3.892; H 0.053 4.277 -2.220; H 1.354 4.571 -3.420; H 2.225 0.963 -3.585; H 1.093 1.805 -4.685; H 2.660 2.573 -4.261; H -2.085 -4.435 2.201; H -0.315 -4.364 2.021; H -1.036 -4.466 3.661; H -2.432 -1.031 3.429; H -3.306 -2.534 3.008; H -2.328 -2.464 4.512; H -2.032 3.282 3.736; H -2.930 1.786 3.384; H -3.697 3.376 3.060; H -1.369 4.098 0.256; H -1.137 4.615 1.953; H -2.750 4.785 1.183; H 0.887 -3.543 -3.157; H 0.154 -3.104 -1.579; H 2.856 3.474 -1.755; H 2.639 1.711 -1.503; H 0.319 -2.429 4.160; H -0.185 -0.903 3.361; H -4.062 2.498 0.751; H -2.607 2.296 -0.280; H 3.557 0.734 0.860; H 4.376 0.193 -0.624; H 4.299 -0.876 0.791; H -2.856 0.544 -2.341; H -2.629 2.261 -2.749; H -2.029 0.999 -3.842; H -2.435 -2.285 -1.667; H -2.088 -3.813 -0.824; H -3.453 -2.803 -0.310; H 1.734 1.008 3.148; H 0.341 1.360 4.197; H 1.183 2.680 3.361"}, "ZnC5H13NO (the monomer)": {"search": "The learned potential OrbMol-v2 relaxed 24 shaken starts, with its groups turned and its ligands swung about the metal. DFT relaxed the shape that it has in the crystal's start, and the potential's lowest. They ended within 0.3 kJ/mol.", "net_unpaired_electrons": 0, "ligand_atoms_at_bonding_distance": "Zn has 1 C and 1 N and 1 O", "dipole_D": 4.01, "symmetry_within_0.3_Å": {"symmetry_number": 1, "is_chiral": true}, "lowest_modes_cm-1": "39 64 92 112 131 156 225 236 259 283 370 406", "structure_Å": "Zn 0.719 0.187 -0.674; O -0.307 1.707 -0.504; N -0.685 -0.686 0.914; C 2.100 -1.005 -1.303; C -1.419 1.606 0.346; C -1.737 -1.440 0.223; C -0.040 -1.518 1.933; C -1.191 0.585 1.469; H 2.694 -0.555 -2.110; H 1.655 -1.938 -1.685; H 2.783 -1.270 -0.481; H -2.338 1.338 -0.223; H -1.626 2.586 0.822; H -1.301 -2.340 -0.235; H -2.184 -0.825 -0.570; H -2.539 -1.751 0.923; H 0.772 -0.952 2.412; H 0.389 -2.413 1.459; H -0.756 -1.841 2.716; H -2.116 0.422 2.062; H -0.412 0.976 2.143"}}}, "run_times": ["r²SCAN single point on a molecule, to choose its spin, in VASP (84 atoms): 85 s on 32 vCPUs (Intel Xeon).", "rev-vdW-DF2 relaxation of a crystal and its cell in VASP (168 atoms): 742 s on 16 vCPUs (AMD EPYC).", "rev-vdW-DF2 force constants of a crystal by finite differences in VASP, 11 runs (336 atoms): 2,118 to 3,168 s each on 32 vCPUs (AMD EPYC, Intel Xeon).", "phonons and free energies from the force constants, in Phonopy (168 atoms): 7 s on 4 vCPUs (AMD EPYC).", "single points on a crystal, up to r²SCAN+rVV10, in VASP (168 atoms): 664 s on 16 vCPUs (Intel Xeon).", "single points on a crystal, up to PBE0, in VASP (168 atoms): 6,633 s on 32 vCPUs (AMD EPYC).", "rev-vdW-DF2 single point on a molecule in its crystal's shape, in VASP (84 atoms): 153 s on 32 vCPUs (AMD EPYC).", "a search of a molecule's shapes, with the learned potential OrbMol-v2, 3 runs (21 to 84 atoms): 31 to 183 s each on 8 vCPUs (Intel Xeon).", "rev-vdW-DF2 relaxation of a molecule in VASP, 2 runs (84 atoms): 734 to 1,068 s each on 32 vCPUs (AMD EPYC).", "rev-vdW-DF2 force constants of a molecule by finite differences in VASP, 6 runs (84 atoms): 1,121 to 2,516 s each on 32 vCPUs (AMD EPYC, Intel Xeon).", "single points on a molecule, up to r²SCAN+rVV10, in VASP (84 atoms): 949 s on 32 vCPUs (Intel Xeon).", "single points on a molecule, up to PBE0, in VASP (84 atoms): 940 s on 32 vCPUs (AMD EPYC).", "r²SCAN single point on a molecule, to choose its spin, in VASP (21 atoms): 54 s on 16 vCPUs (AMD EPYC).", "rev-vdW-DF2 relaxation of a molecule in VASP, 2 runs (21 atoms): 198 to 451 s each on 16 vCPUs (AMD EPYC).", "rev-vdW-DF2 force constants of a molecule by finite differences in VASP, 2 runs (21 atoms): 2,571 to 2,643 s each on 16 vCPUs (Intel Xeon).", "single points on a molecule, up to r²SCAN+rVV10, in VASP (21 atoms): 308 s on 16 vCPUs (AMD EPYC).", "single points on a molecule, up to PBE0, in VASP (21 atoms): 143 s on 16 vCPUs (Intel Xeon)."]}